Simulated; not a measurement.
{"formula": "CsPb2MnBr8", "space_group": "P-1", "property": "orbital make-up of the electronic states", "method": {"name": "r²SCAN+U+rVV10 (U = 1.7 eV on Mn), with Löwdin's projections of the states", "program": "our DFT code", "known_error": "In our tests on eleven compounds of Cr to Ni, VASP's U, which acts on other orbitals than our DFT code's, gave the d states 1 to 9 points more of the valence edge, in one made the lowest empty state another band's, and moved the d states' centre up by up to 0.4 eV and the anion's p down by up to 0.6 in the five where those were compared, while another choice of orbitals often changes a share by 10 to 60% of itself."}, "notes": ["Our DFT code projects the states on free atoms' orbitals, made orthogonal by Löwdin's method, and our own script averages over energy, so counts and shares are approximate.", "A shell's centre is the mean energy of the middle 80% of its filled states, over all its element's atoms, and its marks are the means around their 10% and 90% points. Its count includes its share of the bonds, so a formally empty shell has one too.", "Energies are from the Fermi level, and states are counted down to −12 eV, or −17 for Cs 5p, Pb 6s, Pb 6p and Br 4p. A shell may have gaps between its marks, so its centre is a mean and needn't be a level. Weight in a distant band can pull a mark far out, and the centre too.", "The U lowers the filled states of the shell that it acts on and raises the empty ones, so these figures depend on its size.", "Densities of states are of both spins, and are converged to about 5%, except beside narrow peaks and in dips. Those at the Fermi level are averaged over about 0.1 eV, so beside a steep edge they take in its tail.", "The empty d shell of Cs isn't projected on, though those of Ca, Sr and Ba are. So the other atoms' figures take in part of that weight, and can read up to about a fifth higher than they would beside one of those three.", "The rest of the states lies in shells that aren't named, such as most elements' outer s, or in no orbital, as between the atoms. Most metals' empty p shells aren't projected on, so their neighbours' counts and shares take in part of that weight.", "These states are calculated without spin–orbit coupling, which would split Br 4p, Cs 5p and Pb 6p.", "The remaining notes are on the crystal's structure and ground state.", "r²SCAN+U+rVV10 can choose the wrong magnetic order, or give one to a crystal that really has none."], "caution": "The crystal's structure or ground state is in some doubt; see the notes after the results.", "structure": {"cell": {"a": 7.012, "b": 7.069, "c": 8.407, "alpha": 72.07, "beta": 87.49, "gamma": 87.43}, "sites": [["Cs", "1a", 0, 0, 0], ["Pb", "2i", 0.4566, 0.5151, 0.7378], ["Mn", "1g", 0, 0.5, 0.5], ["Br", "2i", 0.0238, 0.5497, 0.7938], ["Br", "2i", 0.2626, 0.2226, 0.578], ["Br", "2i", 0.2482, 0.766, 0.3874], ["Br", "2i", 0.4863, 0.2154, 0.0625]], "relaxed_in": "r²SCAN+U+rVV10 (U = 1.7 eV on Mn)", "starting_structure": "a calculated one from the Alexandria database"}, "values": {"filled_shells": {"Cs 5p": {"electrons_per_atom": 6.0, "centre_eV": -7.16, "lower_mark_eV": -7.2, "upper_mark_eV": -7.1}, "Pb 6s": {"electrons_per_atom": 2.0, "centre_eV": -6.84, "lower_mark_eV": -7.9, "upper_mark_eV": -1.2}, "Pb 6p": {"electrons_per_atom": 1.4, "centre_eV": null, "lower_mark_eV": null, "upper_mark_eV": -1.7}, "Mn 3d": {"electrons_per_atom": 5.2, "centre_eV": -3.96, "lower_mark_eV": -4.5, "upper_mark_eV": -1.7}, "Br 4p": {"electrons_per_atom": 5.4, "centre_eV": -2.01, "lower_mark_eV": -3.8, "upper_mark_eV": -0.9}}, "states_at_the_fermi_level_per_eV_per_atom": 0.17, "mean_states_per_eV_per_atom_in_ranges_from_the_fermi_level": {"−1.5 to 0 eV": 0.96, "−0.3 to 0 eV": 0.19, "0 to 0.3 eV": 0.21, "0 to 1.5 eV": 0.056}, "shares_at_the_fermi_level_percent": {"Br 4p": 77, "Mn 3d": 21, "the rest": 2}, "states_at_the_fermi_level_per_eV_per_atom_of_its_element": {"Pb 6s": 0.003, "Pb 6p": 0.004, "Mn 3d": 0.42, "Br 4p": 0.2}}, "ground_state": {"method": "r²SCAN+U+rVV10", "program": "our DFT code", "energy_above_hull_meV_per_atom": 46, "magnetic_order": "ferromagnetic", "kind_of_order_is_decided_in_this_method": false}, "notes_on_the_results": {"notes": ["Part of Pb 6p lies far down, among the s bands, which pull its lower mark down to −14.3 eV, and can pull its centre too, which comes out at −4.07 eV, so neither is given as a value.", "Within 1.5 eV of the Fermi level the density of states, per eV and atom and averaged over about 0.1 eV, is highest (1.89) at −1.25 eV. It stays above half of that from −2.38 to −0.83 eV, which reaches beyond those 1.5 eV. Within 1.5 eV of the Fermi level it is lowest (0.000) at the upper end of that range.", "The remaining notes are on the crystal's structure and ground state.", "The magnetic order is undecided, since the lowest states are too close to rank with confidence.", "The electrons with a U may settle in several states, and this is the lowest that a search found in this cell.", "The ground state's Fermi level lies about 0.4 eV below a gap of about 2.7 eV, with 1 hole between them for every 12 atoms.", "The crystal comes out as a metal with its U, which suits insulators: a U favours moments, and an order of charges or orbitals that would open a gap can be missed."]}, "run_times": {"this_property": ["Our DFT code, r²SCAN+U+rVV10 single point with density of states (12 atoms, 150 k-points, 900-point k-mesh for the density of states, spin-polarised): 10 min on 16 vCPUs (Intel Xeon)."]}}